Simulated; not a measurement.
{"formula": "AgHgPO4", "space_group": "Fdd2", "property": "band gap", "method": {"name": "HSE06, without phonons or spin–orbit coupling, but for the values that name the coupling", "program": "dft", "known_error": "In our tests on 80 compounds of Cu or Ag, HSE06 missed the measured gap by 0.35 eV on average, and was usually too narrow."}, "notes": ["HSE06's band edges were sought on its k-mesh, at points where the ground state's bands lie at or near their edges, and where its own levels pointed to a narrower gap. So a place that symmetry doesn't fix is usually taken from those bands, and is only rough.", "The change that spin–orbit coupling makes to the gap is from HSE06 made self-consistent with it.", "Coordinates of k are in the reciprocal axes of the conventional cell."], "structure": {"cell": {"a": 5.869, "b": 11.789, "c": 11.086}, "sites": [["Ag", "8a", 0, 0, 0], ["Hg", "8a", 0, 0, 0.3898], ["P", "8a", 0, 0, 0.6979], ["O", "16b", 0.088, 0.1805, 0.0271], ["O", "16b", 0.1167, 0.3298, 0.86]], "relaxed_in": "r²SCAN", "starting_structure": "a calculated one, made by putting other elements into a structure from the Materials Project or the Crystallography Open Database and relaxing it with the learned potential PET-OMat"}, "values": {"band_gap_eV": 1.87, "gap_type": "indirect", "valence_top_at": "near k = (0.66, 0, 0)", "conduction_bottom_at": "Γ", "least_direct_gap_eV": 2.15, "least_direct_gap_at": "Γ", "band_gap_with_spin_orbit_eV": 1.85, "least_direct_gap_with_spin_orbit_eV": 2.13}, "ground_state": {"method": "r²SCAN", "program": "dft", "energy_above_hull_meV_per_atom": 9, "band_gap_eV": 0.76, "band_gap_with_spin_orbit_eV": 0.74, "magnetic_order": "none"}, "run_times": {"this_property": ["HSE06 single point with band energies (14 atoms, 5×5×5 k-mesh, bands at 5 k-points): 96 s on 16 vCPUs (Intel Xeon).", "HSE06 single point (14 atoms, 3×3×3 k-mesh): 17 s on 16 vCPUs (Intel Xeon).", "HSE06+SOC single point (14 atoms, 3×3×3 k-mesh): 47 s on 16 vCPUs (AMD EPYC).", "Together these used 43 vCPU-minutes."]}}